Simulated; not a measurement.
{"formula": "WOCl4", "space_group": "I4", "property": "a calculation that gave no result", "of": "the cohesive energy, and the share of it that comes from correlation", "method": {"name": "AFQMC on cohesion, starting from the crystal as relaxed in r²SCAN+rVV10", "program": "Our DFT code for the ground state", "in_general": "Auxiliary-field quantum Monte Carlo (AFQMC), without a constraint, in a supercell of up to 168 electrons, carried to the infinite crystal by Hartree–Fock and the random-phase approximation (RPA). It leaves out vibrations and spin–orbit coupling. Our DFT code does the random walk, with harder atomic datasets than a ground state's, at their own cutoff. VASP gives Hartree–Fock and the RPA. Our own scripts choose the supercells, extrapolate in the basis and the k-mesh, and add the parts."}, "notes": ["Its times may leave out other runs that it had begun."], "structure": {"cell": {"a": 8.429, "c": 3.901}, "sites": [["W", "2a", 0, 0, 0], ["O", "2a", 0, 0, 0.4438], ["Cl", "8c", 0.0705, 0.7396, 0.9256]], "relaxed_in": "r²SCAN+rVV10", "starting_structure": "a measured one from the Crystallography Open Database"}, "notes_on_the_results": {"notes": ["On the k-mesh that it needs, the RPA that corrects for the cell's size could outlast the 20 hours that a run is given here. The check before a run only estimates that mesh, so it passes some cells that are then refused."]}}